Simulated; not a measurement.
{"material": "perovskite SrTiO₃ with 2 interstitial H and 1 Sr vacancy in 8 formula units, in the lowest arrangement found, stress-free", "wanted": "its permittivity, soft modes and gap, as a capacitor's dielectric", "series": ["perovskite SrTiO₃ with n times 2 interstitial H and 1 Sr vacancy, in the lowest arrangement found, stress-free: the share changes", "perovskite ATiO₃ with 2 interstitial H and 1 A vacancy in 8 formula units, in the lowest arrangement found, stress-free: A changes", "perovskite SrMO₃ with 2 interstitial H and 1 Sr vacancy in 8 formula units, in the lowest arrangement found, stress-free: M changes"], "method": "Plane-wave PAW DFT in VASP 6.6.1 (a patched build, r10), at 0 K and without spin, in a neutral periodic cell, Sr₇Ti₈H₂O₂₄. It has a cutoff of 600 eV, mostly the GW potentials, a correction for Pulay stress, and 8 k-points, moved a quarter of a step off Γ. The learned potential PET-MAD relaxed all 144 distinct arrangements of the added and missing atoms. It then searched for distortions from 222 shaken starts, and PBEsol relaxed its lowest 4 minima and went on from the lowest. The arrangements had two searches, of which the second and longer favoured symmetric ones, and replaced the first only if PBEsol put it 3 meV per formula unit lower. Each functional relaxed the atoms and the lattice itself, and went on downhill wherever a vibration at Γ was unstable, alone or with a strain, whose stiffness was taken from the learned potential. So only distortions with this cell's period were tried. Force constants are by central differences: along all 120 directions in PBEsol, and along the soft and polar ones (25 in r²SCAN+rVV10 and 24 in the LDA) in the others, with PBEsol's between the rest. Optical permittivities and Born charges are by perturbation theory, which VASP doesn't have for meta-GGAs. So each permittivity that is labelled r²SCAN+rVV10 has that functional's structure and forces, but PBEsol's optical part and Born charges on that structure. For fields of 1 MV/cm, the atoms are relaxed at fixed strain under the field's forces on their zero-field Born charges, with the symmetry that the field leaves. Gaps are on a finer mesh through Γ. A hybrid's is for the r²SCAN+rVV10 structure, as PBEsol's gap there plus the hybrid's change from it on a coarse mesh. The dielectric-dependent hybrid is PBE0 with its share of exact exchange set to 1 over PBEsol's mean optical permittivity there.", "definitions": "Permittivities are relative and at fixed strain, for one domain with classical ions at 0 K, and have no part from moving walls, hopping defects or carriers. a, b and c are the conventional axes of the ideal perovskite structure, as this cell deforms them. Where it shears them, values along a, b and c are along the three perpendicular directions that lie nearest to them. A mean is a third of the trace. A numerical range is for every force constant being 0.1 eV/Å² stiffer or softer, and a permittivity is given as over a value where a direction that carries a dipole is too flat to resolve. The permittivity between two fields is the change in electric displacement over the change in field, each applied to the relaxed cell. An axis's soft mode is the lowest transverse vibration that gives at least a tenth of the ions' permittivity along it, or else the one that gives most. Where several give about a tenth, a slight change in the forces can change which that is. A negative frequency is an imaginary one. A polar distortion is one that allows a polarisation which the ions on their ideal sites wouldn't, and may be only a dopant's off-centring. Shifts are from the nearest ideal sites, less the anions' mean shift. Their polarisation has no part from the electrons, and includes that of the atoms that move around a dopant or vacancy, which isn't ferroelectricity. Space groups hold within 0.012 Å, and coordinations are Hoppe's effective ones. A cell's framework is the bonds of the cations on Ti's sites, up to 1.3 times each one's mean length. The cell counts as its phase while it keeps most of the ideal framework's bonds, gains few others, and keeps roughly its shape, so it may be tilted, distorted, or rebuilt around a dopant.", "known_errors": ["Against measurements, where the first method is judged by marks that were set beforehand. In these checks alone, a cell with any polar distortion counts as having a 1/ε of 0, since none of the measured crystals is ferroelectric.", "1/ε of titanates and KTaO₃ at room temperature, in r²SCAN+rVV10, PBEsol and the LDA: 5 values are off by a mean 46%, 61% and 32%, or with signs −43%, −61% and −12% (mark 20%). That misses. Scored again afterwards, with each polar cell's own permittivity: 5 values are off by a mean 36%, 42% and 32%, or with signs −33%, −41% and −12%.", "1/ε of rutile, titanates and BaZrO₃ under 50 K, in r²SCAN+rVV10, PBEsol and the LDA: 6 values are off by a mean 32%, 49% and 31%, or with signs −27%, −49% and −2.7% (mark 20%). That misses.", "1/ε between undoped oxides or their axes, in r²SCAN+rVV10, PBEsol and the LDA: 20 changes are off by 23%, 24% and 26% of their mean size (mark 50%); the sign is right in 20, 20 and 20 of 20 (mark 80%). That passes. Scored again afterwards, with each polar cell's own permittivity: 20 changes are off by 24%, 26% and 26% of their mean size; the sign is right in 20, 19 and 20 of 20.", "1/ε with doping or alloying, in rutile, perovskites and MgO, where Al in rutile has only a sign, in r²SCAN+rVV10, PBEsol and the LDA: 7 changes are off by 132%, 122% and 136% of their mean size (mark 50%); the sign is right in 8, 5 and 7 of 10 (mark 80%). That misses. Scored again afterwards, with each polar cell's own permittivity: 7 changes are off by 62%, 72% and 63% of their mean size; the sign is right in 8, 6 and 7 of 10.", "Whether a crystal, alloy or strained film is ferroelectric when cold, in r²SCAN+rVV10, PBEsol and the LDA: it's right in 17, 15 and 17 of 19 (mark 80%). That passes.", "SrTiO₃'s permittivity between ±1 MV/cm at room temperature, from a fit that is probably extrapolated, and which of two directions in rutile a field lowers more, in r²SCAN+rVV10, PBEsol and the LDA: 1 value is off by 39%, 54% and 17%, or with signs 39%, 54% and 17% (mark 30%); the sign is right in 1, 1 and 1 of 1 (mark 100%). That misses.", "Undoped oxides' soft modes at room temperature, in r²SCAN+rVV10, PBEsol and the LDA: 11 values are off by a mean 17%, 27% and 15%, or with signs −14%, −27% and −9% (mark 15%). That misses.", "Undoped oxides' lattice constants at room temperature, in r²SCAN+rVV10, PBEsol and the LDA: 12 values are off by a mean 0.2%, 0.3% and 1.2%, or with signs −0.2%, −0.3% and −1.2% (mark 0.5%). That passes.", "Undoped oxides' optical permittivity, which for the first method is PBEsol's on its structure, in r²SCAN+rVV10, PBEsol and the LDA: 7 values are off by a mean 15%, 16% and 15%, or with signs 15%, 16% and 15% (mark 10%). That misses.", "Undoped oxides' gaps, mostly optical ones, in HSE06, the dielectric-dependent hybrid, r²SCAN+rVV10, PBEsol and the LDA: 18 values are off by a mean 8%, 6%, 29%, 42% and 40%, or with signs −2.6%, 3.0%, −29%, −42% and −40% (mark 10%); 11 changes are off by 38%, 20%, 38%, 48% and 43% of their mean size (mark 50%); the sign is right in 10, 11, 10, 9 and 10 of 11 (mark 80%). That passes.", "Undoped SrTiO₃ is slightly ferroelectric here in r²SCAN+rVV10 and PBEsol, but not in the LDA, so a change that undoes this can raise its permittivity. The real crystal isn't polar even when cold, because of its ions' quantum motion, which is left out here.", "A ferroelectric cell's permittivity is that of one frozen domain. So a dopant or strain that makes it more polar can lower it here, and yet raise it at room temperature, by bringing the Curie point nearer. No such permittivity has a check against measurements.", "A finer k-mesh moved a soft mode's force constant by up to 0.1 eV/Å² in rutile, anatase and SrTiO₃, which is about 3% of a permittivity of 100, and 30% of one of 1,000. Equivalent axes can differ by as much. Four cases were repeated whole on finer meshes, which moved their gaps by under 1%.", "In the first 63 repeats in Quantum ESPRESSO, with other potentials, PBEsol's 1/ε differed by a median 3%. Soft crystals differed more: KTaO₃'s permittivity was about 330 here and 2,500 there, and BaO's 109 and 75.", "A doped cell is one arrangement, and not an average over them. So the arrangement, and the cell's shape, can decide the sign of a change, and of a trend with the share.", "The learned potential slightly favours polar forms. Of the first 135 cells that were searched again from another seed, two ended lower, by 1 and 4 meV per formula unit. "], "doubts": ["Some of these results are doubtful; see the notes after them."], "static_permittivity_along_a_b_c": {"r²SCAN+rVV10": [107, 37.4, 182], "PBEsol": [117, 39.7, 211], "LDA": [141, 43.6, 114]}, "mean_static_permittivity": {"r²SCAN+rVV10": 109, "PBEsol": 123, "LDA": 99.4}, "principal_static_permittivities": {"r²SCAN+rVV10": [35.7, 109, 182], "PBEsol": [37.5, 119, 211], "LDA": [41.9, 114, 142]}, "optical_permittivity_along_a_b_c": {"PBEsol on the r²SCAN+rVV10 structure": [5.94, 5.66, 5.57], "PBEsol": [5.91, 5.66, 5.57], "LDA": [6.1, 5.84, 5.65]}, "along c (the most polarisable axis in PBEsol)": {"static_permittivity's_numerical_range": {"r²SCAN+rVV10": [163, 207], "PBEsol": [185, 251], "LDA": [106, 124]}, "permittivity_between_fields_of_±1_MV_per_cm": {"r²SCAN+rVV10": 103, "PBEsol": 110, "LDA": 90.9}, "polarisation_gained_in_each_field_uC_per_cm2": {"r²SCAN+rVV10": [9.04, 9.04], "PBEsol": [9.64, 9.64], "LDA": [7.96, 7.96]}, "energy_stored_in_each_field_J_per_cm3": {"r²SCAN+rVV10": [3.6, 3.6], "PBEsol": [3.75, 3.75], "LDA": [3.57, 3.57]}}, "soft_mode_along_a_b_c_per_cm": {"r²SCAN+rVV10": [77, 286, 70], "PBEsol": [60, 93, 59], "LDA": [52, 96, 62]}, "its_share_of_the_ions'_permittivity": {"r²SCAN+rVV10": [0.11, 0.33, 0.34], "PBEsol": [0.16, 0.14, 0.32], "LDA": [0.15, 0.14, 0.1]}, "the_cell's_lowest_and_highest_optical_vibration_per_cm": {"PBEsol": [59, 3613]}, "gap_eV": {"r²SCAN+rVV10": 2.44, "PBEsol": 2.05, "LDA": 2.03, "HSE06": 3.58, "dielectric-dependent hybrid": 3.63}, "dielectric-dependent_hybrid's_share_of_exact_exchange": 0.175, "space_group": {"r²SCAN+rVV10": "Pm, with a polar distortion", "PBEsol": "Pm, with a polar distortion", "LDA": "Pm, with a polar distortion"}, "a_b_c_A": {"r²SCAN+rVV10": [3.877, 3.918, 3.911], "PBEsol": [3.875, 3.913, 3.902], "LDA": [3.835, 3.869, 3.866]}, "angles_deg": {"r²SCAN+rVV10": [90.0, 90.0, 90.1], "PBEsol": [90.0, 90.0, 90.1], "LDA": [90.0, 90.0, 90.0]}, "volume_per_formula_unit_A3": {"r²SCAN+rVV10": 59.4, "PBEsol": 59.16, "LDA": 57.37}, "mean_polar_shift_of_Ti_along_a_b_c_A": {"r²SCAN+rVV10": [-0.056, 0.131, 0.0], "PBEsol": [-0.062, 0.133, 0.0], "LDA": [-0.04, 0.116, 0.0]}, "polarisation_of_the_ions'_shifts_by_formal_charges_uC_per_cm2": {"r²SCAN+rVV10": 20.2, "PBEsol": 20.9, "LDA": 17.9}, "mean_angle_at_the_anions_that_join_octahedra_deg": {"r²SCAN+rVV10": 166.1, "PBEsol": 165.5, "LDA": 165.6}, "what_explains_them_in_r²SCAN+rVV10": {"by_element": {"Sr": {"mean_bond_A": 2.701, "shortest_bond_A": 2.54, "coordination": 10.7, "largest_shift_A": 0.21, "mean_PBEsol_born_charge_along_a_b_c_e": [2.47, 2.58, 2.54]}, "Ti": {"mean_bond_A": 1.939, "shortest_bond_A": 1.843, "coordination": 5.5, "largest_shift_A": 0.17, "mean_PBEsol_born_charge_along_a_b_c_e": [6.87, 6.33, 6.23]}, "O": {"largest_shift_A": 0.43, "mean_PBEsol_born_charge_along_a_b_c_e": [-3.04, -2.89, -2.85]}, "H": {"mean_bond_A": 0.967, "shortest_bond_A": 0.967, "coordination": 1.0, "largest_shift_A": 0.89, "mean_PBEsol_born_charge_along_a_b_c_e": [0.39, 0.37, 0.44]}}, "framework's_bonds": {"ideal": 48, "lost": 0, "new": 0}, "valence_edge": {"over_the_mean_potential_at_the_oxygen_cores_eV": 122.42, "elements'_shares": {"O": 0.98}}, "conduction_edge": {"over_the_mean_potential_at_the_oxygen_cores_eV": 124.86, "elements'_shares": {"Ti": 0.94}}}, "changes": {"from": "perovskite SrTiO₃, stress-free", "1000 over the mean static permittivity": {"r²SCAN+rVV10": 7.7, "PBEsol": 5.1, "LDA": 8.6, "methods_agree_on_the_sign": "yes"}, "the permittivity between fields of ±1 MV/cm along the most polarisable axis": {"r²SCAN+rVV10": -136.0, "PBEsol": -157.0, "LDA": -104.1, "methods_agree_on_the_sign": "yes"}, "the gap, in eV": {"r²SCAN+rVV10": 0.06, "PBEsol": -0.07, "LDA": 0.05, "HSE06": 0.09, "dielectric-dependent hybrid": 0.21, "methods_agree_on_the_sign": "no"}}, "r²SCAN+rVV10_structure": {"cell_A": [[7.753, -0.006, 0.0], [-0.006, 7.836, 0.0], [0.0, 0.0, 7.821]], "fractional_positions": {"Sr": "0.9979 0.0018 0.0000; 0.9987 0.9937 0.5000; 0.9985 0.5160 0.0000; 0.9975 0.5217 0.5000; 0.4973 0.9940 0.5000; 0.4991 0.5142 0.0000; 0.4958 0.5141 0.5000", "Ti": "0.2414 0.2587 0.2590; 0.2414 0.2587 0.7410; 0.2519 0.7648 0.2461; 0.2519 0.7648 0.7539; 0.7411 0.2581 0.2627; 0.7411 0.2581 0.7373; 0.7451 0.7641 0.2464; 0.7451 0.7641 0.7536", "O": "0.2994 0.2173 0.0000; 0.0045 0.2481 0.2110; 0.2463 0.9989 0.2696; 0.2130 0.2645 0.5000; 0.0045 0.2481 0.7890; 0.2463 0.9989 0.7304; 0.2393 0.7577 0.0000; 0.0010 0.7454 0.2565; 0.2528 0.4918 0.2301; 0.2548 0.7333 0.5000; 0.0010 0.7454 0.7435; 0.2528 0.4918 0.7699; 0.7072 0.2160 0.0000; 0.5039 0.2514 0.2943; 0.7574 0.9987 0.2686; 0.7927 0.2624 0.5000; 0.5039 0.2514 0.7057; 0.7574 0.9987 0.7314; 0.7611 0.7568 0.0000; 0.5007 0.7403 0.2507; 0.7516 0.4913 0.2309; 0.7452 0.7336 0.5000; 0.5007 0.7403 0.7493; 0.7516 0.4913 0.7691", "H": "0.3662 0.1132 0.0000; 0.6410 0.1112 0.0000"}}, "notes_on_the_results": {"doubts": ["In r²SCAN+rVV10, PBEsol and the LDA the cell is polar, so its permittivity may be a frozen ferroelectric's, and far from that at room temperature."]}, "run_times": ["a search with the learned potential PET-MAD (41 atoms): 689 s on 16 vCPUs (AMD EPYC).", "a search with the learned potential PET-MAD (41 atoms): 553 s on 32 vCPUs (Intel Xeon).", "PBEsol relaxation in VASP, 5 runs (41 atoms): 247 to 594 s each on 32 vCPUs (AMD EPYC, Intel Xeon).", "PBEsol forces on displaced atoms in VASP, 9 runs (41 atoms): 924 to 1,916 s each on 32 vCPUs (AMD EPYC, Intel Xeon).", "r²SCAN+rVV10 relaxation in VASP (41 atoms): 1,301 s on 32 vCPUs (Intel Xeon).", "PBEsol permittivity and Born charges by perturbation theory in VASP, 2 runs (41 atoms): 1,124 to 1,991 s each on 32 vCPUs (AMD EPYC, Intel Xeon).", "r²SCAN+rVV10 forces on displaced atoms in VASP, 9 runs (41 atoms): 838 to 1,670 s each on 32 vCPUs (AMD EPYC, Intel Xeon).", "r²SCAN+rVV10 relaxation under constant forces in VASP, 2 runs (41 atoms): 1,290 to 1,715 s each on 32 vCPUs (AMD EPYC, Intel Xeon).", "r²SCAN+rVV10 levels on a fine mesh in VASP (41 atoms): 861 s on 32 vCPUs (AMD EPYC).", "PBEsol relaxation under constant forces in VASP (41 atoms): 671 s on 32 vCPUs (AMD EPYC).", "PBEsol levels on a fine mesh in VASP, 2 runs (41 atoms): 676 to 806 s each on 32 vCPUs (AMD EPYC).", "LDA relaxation in VASP (41 atoms): 355 s on 32 vCPUs (Intel Xeon).", "LDA forces on displaced atoms in VASP, 4 runs (41 atoms): 246 to 1,408 s each on 32 vCPUs (AMD EPYC).", "LDA permittivity and Born charges by perturbation theory in VASP (41 atoms): 1,163 s on 32 vCPUs (AMD EPYC).", "LDA relaxation under constant forces in VASP (41 atoms): 470 s on 32 vCPUs (AMD EPYC).", "LDA levels on a fine mesh in VASP (41 atoms): 683 s on 32 vCPUs (AMD EPYC).", "HSE06 single point in VASP (41 atoms): 2,277 s on 32 vCPUs (Intel Xeon).", "dielectric-dependent hybrid single point in VASP (41 atoms): 847 s on 32 vCPUs (AMD EPYC)."]}